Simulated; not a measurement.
{"formula": "YN", "space_group": "Fm-3m", "property": "Bader charges", "method": {"name": "r²SCAN, with Bader's analysis of the density", "program": "our DFT code", "known_error": "In our tests on over 100 crystals, our DFT code's and VASP's mean charges of an element differed by 0.01 e in the median, and by about 0.3 e at most, in perchlorates, where our DFT code's match a calculation with all the electrons."}, "notes": ["A Bader charge is not an oxidation state: in a salt it's usually smaller, and in an alloy it also counts how the atoms share the space.", "Our own script averages the atoms' charges, and gives any maximum of the density on a bond between two like atoms of a non-metal or metalloid to those atoms."], "values": {"mean_charges_e": {"Y": 1.97, "N": -1.97}, "mean_basin_volumes_Å3": {"Y": 13.0, "N": 16.4}}, "structure": {"cell": {"a": 4.896}, "sites": [["Y", "4a", 0, 0, 0], ["N", "4b", 0.5, 0.5, 0.5]], "relaxed_in": "r²SCAN", "starting_structure": "a measured one from the Crystallography Open Database"}, "ground_state": {"method": "r²SCAN", "program": "our DFT code", "energy_above_hull_meV_per_atom": 0, "magnetic_order": "none"}, "notes_on_the_results": {"notes": ["The remaining notes are on the crystal's structure and ground state.", "At its size, the gap in r²SCAN is typically 20 to 40% too narrow, by our tests, and can be under half the real one."]}, "run_times": {"this_property": ["Our DFT code, r²SCAN single point with Bader charges (2 atoms, 11×11×11 k-mesh): 2 s on 4 vCPUs (Intel Xeon)."]}}